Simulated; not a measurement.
{"series": "CF2CCHC(CF2)O* → CFCCHC(CF2)O* + F*, on the clean faces of conductors", "what_changes": "the face", "about": "These values are gathered from the members' own records, and the series may have further members that aren't given here. A pair of members is compared in the methods that have both. The methods disagree on it if two put it in opposite orders, each by more than any stated margin, and it's otherwise too close to tell if one is within that margin. Signs are counted likewise. A percentage is null where the mean size is within the margin. Agreement between methods doesn't show that they're right.", "quantities": [{"quantity": "the reaction's energy, in eV", "methods_and_checks": ["Plane-wave PAW DFT. rev-vdW-DF2 made the structures and vibrations, from starts that learned potentials proposed, and r²SCAN+rVV10, optB88-vdW and RPBE are single points on those structures. optB88-vdW is close kin to rev-vdW-DF2, so their agreement shows little, and RPBE has no dispersion, so it binds large fragments too weakly. A star marks what is adsorbed. Each fragment is alone in its cell on a clean face, where a film that grows is crowded and rough. Energies are electronic, with no zero-point energy unless they say so. Against 9 binding energies of H, O and small molecules on Ru, Rh and Ir, derived from measurements, the mean absolute error was 0.33 eV (29% of the mean size) in rev-vdW-DF2, 0.49 (43%) in r²SCAN+rVV10, 0.33 (29%) in optB88-vdW and 0.29 (25%) in RPBE. In rev-vdW-DF2, all of them were too strong. RPBE's error is mostly that of NH₃ and two alkanes, which it binds too weakly or not at all. In rev-vdW-DF2, 7 differences between them of over 0.2 eV (0.61 on average) were 25% off, and 100% had the right sign. So rev-vdW-DF2 missed our pass mark (0.2 eV and 25%, with differences under 50% off and 85% right in sign). Trends between faces are barely tested. No measured case had a halogen, a precursor or a large ligand, or was on Mo or a compound."], "members": [{"member": "θ-CuAl₂(001)", "rev-vdW-DF2": -1.93, "r²SCAN+rVV10": -2.09, "optB88-vdW": -2.04, "RPBE": -1.94}, {"member": "θ-CuAl₂(101)", "note": "CFCCHC(CF2)O* moves an atom of the slab by 0.89 Å, so it doesn't simply lie on the face as that was cut.", "rev-vdW-DF2": -1.52, "r²SCAN+rVV10": -1.67, "optB88-vdW": -1.62, "RPBE": -1.15}], "agreement": {"margin": 0.05, "all methods but RPBE": {"on_each_member's_sign": {"agree": 2, "disagree": 0}, "on_each_pair's_order": {"agree": 1, "disagree": 0}}, "all methods": {"on_each_member's_sign": {"agree": 2, "disagree": 0}, "on_each_pair's_order": {"agree": 1, "disagree": 0}}, "r²SCAN+rVV10 against rev-vdW-DF2": {"on_each_member's_sign": {"agree": 2, "disagree": 0}, "on_each_pair's_order": {"agree": 1, "disagree": 0}, "mean_difference": -0.155, "mean_absolute_difference_as_percent_of_the_mean_size": 9.0, "mean_absolute_difference_in_changes_between_members_as_percent_of_their_mean_size": 2.4}, "optB88-vdW against rev-vdW-DF2": {"on_each_member's_sign": {"agree": 2, "disagree": 0}, "on_each_pair's_order": {"agree": 1, "disagree": 0}, "mean_difference": -0.105, "mean_absolute_difference_as_percent_of_the_mean_size": 6.1, "mean_absolute_difference_in_changes_between_members_as_percent_of_their_mean_size": 2.4}, "RPBE against rev-vdW-DF2": {"on_each_member's_sign": {"agree": 2, "disagree": 0}, "on_each_pair's_order": {"agree": 1, "disagree": 0}, "mean_difference": 0.18, "mean_absolute_difference_as_percent_of_the_mean_size": 11.0, "mean_absolute_difference_in_changes_between_members_as_percent_of_their_mean_size": 92.7}}}, {"quantity": "the barrier, as the rise from the reactants to the highest of them, the top and the products, in eV", "methods_and_checks": ["Plane-wave PAW DFT. rev-vdW-DF2 made the structures and vibrations, from starts that learned potentials proposed, and r²SCAN+rVV10, optB88-vdW and RPBE are single points on those structures. optB88-vdW is close kin to rev-vdW-DF2, so their agreement shows little, and RPBE has no dispersion, so it binds large fragments too weakly. A star marks what is adsorbed. Each fragment is alone in its cell on a clean face, where a film that grows is crowded and rough. Energies are electronic, with no zero-point energy unless they say so. Against 15 barriers of small molecules on Ru, Rh, Ir and NiAl, derived from measurements (three are those of functionals that match molecular beams, one of them RPBE), the mean absolute error was 0.41 eV (46% of the mean size) in rev-vdW-DF2, 0.50 (55%) in r²SCAN+rVV10, 0.35 (39%) in optB88-vdW and 0.16 (18%) in RPBE. On average rev-vdW-DF2 put the 7 from the gas 0.56 eV (77%) too low, the 5 splittings on the surface 0.29 eV (31%) too low and the 3 recombinations 0.28 eV (22%) too high. In rev-vdW-DF2, 29 differences between them of over 0.2 eV (0.87 on average) were 58% off, and 86% had the right sign. So rev-vdW-DF2 missed our pass mark (0.2 eV and 25%, with differences under 50% off and 85% right in sign). RPBE met it. Trends between faces are barely tested. No measured case had a halogen, a precursor or a large ligand, or was on Mo or a silicide."], "members": [{"member": "θ-CuAl₂(001)", "rev-vdW-DF2": 0.13, "r²SCAN+rVV10": 0.16, "optB88-vdW": 0.12, "RPBE": 0.17}, {"member": "θ-CuAl₂(101)", "note": "CFCCHC(CF2)O* moves an atom of the slab by 0.89 Å, so it doesn't simply lie on the face as that was cut.", "rev-vdW-DF2": 0.41, "r²SCAN+rVV10": 0.45, "optB88-vdW": 0.4, "RPBE": 0.66}], "agreement": {"margin": 0.05, "all methods but RPBE": {"on_each_member's_sign": {"agree": 2, "disagree": 0}, "on_each_pair's_order": {"agree": 1, "disagree": 0}}, "all methods": {"on_each_member's_sign": {"agree": 2, "disagree": 0}, "on_each_pair's_order": {"agree": 1, "disagree": 0}}, "r²SCAN+rVV10 against rev-vdW-DF2": {"on_each_member's_sign": {"agree": 2, "disagree": 0}, "on_each_pair's_order": {"agree": 1, "disagree": 0}, "mean_difference": 0.035, "mean_absolute_difference_as_percent_of_the_mean_size": 13.0, "mean_absolute_difference_in_changes_between_members_as_percent_of_their_mean_size": 3.6}, "optB88-vdW against rev-vdW-DF2": {"on_each_member's_sign": {"agree": 2, "disagree": 0}, "on_each_pair's_order": {"agree": 1, "disagree": 0}, "mean_difference": -0.01, "mean_absolute_difference_as_percent_of_the_mean_size": 3.7, "mean_absolute_difference_in_changes_between_members_as_percent_of_their_mean_size": 0.0}, "RPBE against rev-vdW-DF2": {"on_each_member's_sign": {"agree": 2, "disagree": 0}, "on_each_pair's_order": {"agree": 1, "disagree": 0}, "mean_difference": 0.145, "mean_absolute_difference_as_percent_of_the_mean_size": 53.7, "mean_absolute_difference_in_changes_between_members_as_percent_of_their_mean_size": 75.0}}}]}